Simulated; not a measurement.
{"formula": "Y4Ru3Pd", "space_group": "P4/mmm", "property": "electric field gradients and quadrupole couplings", "method": {"name": "r²SCAN", "program": "our DFT code", "known_error": "In our tests on 74 crystals, 83 quadrupole couplings of various elements lay typically 10% from the measured ones, and within 25% four times in five, though small ones can be far off."}, "notes": ["The gradients are for atoms at rest. Vzz is the tensor's principal value of largest size. A coupling is the size of eQVzz/h, for the isotope's tabulated quadrupole moment Q (Stone, IAEA, INDC(NDS)-0833, 2021). A site's number counts its element's sites in the structure's order.", "The gradient at Pd is what is left of large parts that cancel. In our repeats of gradients over 0.3 × 10²¹ V/m² that passed our other checks, our DFT code's and VASP's sizes differed by over a quarter at 3 of 36 sites of Pd and 12 of 55 of Pt."], "values": {"sites": {"Y1": {"Vzz_1e21_V_per_m2": null}, "Y2": {"Vzz_1e21_V_per_m2": 2.33, "asymmetry": 0.0}, "Ru1": {"Vzz_1e21_V_per_m2": null}, "Ru2": {"Vzz_1e21_V_per_m2": 2.01, "asymmetry": 0.0, "isotope": "101Ru", "quadrupole_coupling_size_MHz": 22.4, "highest_NQR_line_MHz": 6.72}, "Pd": {"Vzz_1e21_V_per_m2": -5.14, "asymmetry": 0.0, "Vzz_axis": "along c", "isotope": "105Pd", "quadrupole_coupling_size_MHz": 82.1, "highest_NQR_line_MHz": 24.6}}}, "structure": {"cell": {"a": 3.426, "c": 13.61}, "sites": [["Y", "2g", 0, 0, 0.1233], ["Y", "2g", 0, 0, 0.3682], ["Ru", "1c", 0.5, 0.5, 0], ["Ru", "2h", 0.5, 0.5, 0.2513], ["Pd", "1d", 0.5, 0.5, 0.5]], "relaxed_in": "r²SCAN", "starting_structure": "a guess, made by putting other elements into another crystal's structure, and relaxing or resizing it with learned potentials"}, "ground_state": {"method": "r²SCAN", "program": "our DFT code", "energy_above_hull_meV_per_atom": 12, "magnetic_order": "none"}, "notes_on_the_results": {"notes": ["In 10²¹ V/m², Vzz comes out as +0.13 (asymmetry 0.00) at Y1 and −0.35 (asymmetry 0.00) at Ru1. That isn't given as a value, since it changes much with the k-points.", "By Löwdin's projections, Pd's d orbitals hold 9.35 electrons, and dxy + dx²−y² − (dxz + dyz)/2 − dz² is +0.05, with z along the axis of Vzz. These counts move charge from anions to cations, so they compare only between sites with like neighbours, and to about 0.03 electron. A positive imbalance makes Vzz more positive, but uneven p orbitals, which aren't counted, often outweigh it.", "At Y2 and Ru2, a coarser mesh of k-points may change the gradient by up to a quarter, or by 0.04 × 10²¹ V/m² where it is small."]}, "run_times": {"this_property": ["Our DFT code, r²SCAN single point with electric field gradients (8 atoms, 2,592 k-points): 7 s on 16 vCPUs (AMD EPYC).", "Our DFT code, r²SCAN single point with electric field gradients (8 atoms, 1,176 k-points): 37 s on 4 vCPUs (Intel Xeon).", "Our DFT code, r²SCAN single point (8 atoms, 600 k-points): 33 s on 4 vCPUs (Intel Xeon).", "Together these used 6.5 vCPU-minutes."]}}